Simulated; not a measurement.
{"property": "how strain changes a hop's barrier", "host": "In0.5Ga0.5As ordered in (001) planes", "formula": "InGaAs2", "defect": "an interstitial Mn", "symbol": "Mn_i", "method": "Plane-wave PAW DFT, in a supercell of 256 sites with one k-point away from Γ, Gaussian smearing of 0.01 eV and no symmetry, at 0 K and without vibrations, dispersion or spin–orbit coupling. The starts are the lowest form and the highest saddle of the lowest path for long-range travel that a search with elastic bands had found in r²SCAN, without strain and with an older build. r²SCAN relaxed the atoms to 0.005 eV/Å without strain, and to 0.01 at each strain of the series. The saddle, to twice those forces, came from a minimum-mode search that tested its curvature and order once but not its ends, and was mostly followed by relaxations across that mode and our own Newton steps along it. HSE06 and PBEsol each moved the atoms again, without strain. Each method has its own lattice and elastic constants, and its cutoff's middle is 570 eV in r²SCAN, 390 eV in HSE06 and 390 eV in PBEsol. Each relaxed cell was searched for lower electronic states, with an open shell's net spin held. A strained one starts from the unstrained structure and magnetic order, so another form may come lower under strain. Dipoles come from the stress less the perfect supercell's, averaged over the defect's own symmetry. Charged formation energies have Kumagai and Oba's correction, with r²SCAN's static permittivity and its slope in the strain. Their dipoles take the band edge's own slope, in place of the program's estimated offset. A barrier is a plain difference of energies.", "known_error": "This kind missed its check against measurements. The main methods missed five measured migration volumes, all small, by 93% of their mean size on average. Only one was in a host with a gap, germanium, where r²SCAN has the right sign but over twice the size. No saddle's anisotropy was checked. A migration volume can depend on the supercell's size, mostly in oxides and Ge. In r²SCAN a larger supercell changed 13 of 77 migration volumes by over 10% and 0.5 Å³, with a median of 19% among those. Ten of them were among the 32 in oxides, and two among the five in Ge.", "definitions": "Strain and stress are positive in tension. The conventional cell's a lies along x and its b in the plane of x and y, and tensors are listed as xx, yy, zz, yz, xz and xy. The elastic dipole is minus the formation energy's slope in the strain, with the atoms' chemical potentials fixed. The relaxation volume is that energy's slope in the pressure, where 1 Å³ is 6.24 meV/GPa. It's the crystal's change of volume at a fixed number of sites. An atom's listed neighbours are only its nearest, and may leave out bonds that are over about a tenth longer. This ordered cell's [1 0 0] is zinc blende's [1 1 0]. A charged defect's values depend on where its electrons go, and have the Fermi level tied to the valence band's top unless they name the conduction band. Where a strain splits either edge, dipoles and slopes take its mean. The barrier is the saddle's energy over the lowest form's, which needn't lie beside it, and leaves out the defect's formation. The migration dipole is the saddle's less the mean over the lowest form's orientations, and a positive migration volume means that pressure raises the barrier. Under biaxial strain the crystal is a film on the named plane with a free face, and under uniaxial stress a bar along the named direction with free sides, both by linear elasticity. Slopes are for the printed orientation under each equivalent plane or direction. The series takes at each sign the one that lowers the energy most, as if the defect could turn, and does so for the form and the saddle separately, so it gives the easiest copy of this hop, which needn't be enough for long-range travel. The barrier's slopes hold only while a strain splits the lowest form's orientations by less than kT.", "notes": ["This charge needn't be the stable one at a given Fermi level.", "Without strain, one such path runs only within one plane, or any equivalent one, and the search found none as low that spreads further."], "host_crystal": {"space_group": "P-4m2", "a_b_c_Å": {"r²SCAN": [4.153, 4.153, 5.922], "HSE06": [4.16, 4.16, 5.926], "PBEsol": [4.144, 4.144, 5.903]}, "volume_per_atom_Å3": {"r²SCAN": 25.54, "HSE06": 25.64, "PBEsol": 25.35}, "bulk_modulus_GPa": {"r²SCAN": 64, "HSE06": 64, "PBEsol": 61}, "elastic_constants_in_r²SCAN_GPa": {"C11": 118, "C12": 25, "C13": 48, "C33": 99, "C44": 46, "C66": 24}, "band_gap_eV": {"r²SCAN": 0.3, "HSE06": 0.61}, "gap_under_pressure_meV_per_GPa": {"r²SCAN": 96.0, "HSE06": 103.9}}, "lowest_form": {"charge": 2, "net_spin_μB": 5, "structure_in_r²SCAN": {"point_group_within_0.04_Å": "-42m", "in_words": "One Mn lies between the sites, with 4 As at 2.53 Å and 2 In at 3.09 Å. The largest moments, in μB, are 4.13 on Mn, 0.10 on As, 0.10 on As and 0.10 on As.", "nearest_atoms_Å": ["Mn 0.00 0.00 0.00", "As 2.12 0.00 1.39", "As -2.12 0.00 1.39", "As 0.00 -2.12 -1.39", "As 0.00 2.12 -1.39", "In 0.00 0.00 3.09", "In 0.00 0.00 -3.09"]}, "Bader_charges_and_volumes_in_r²SCAN": "Mn +0.92 e and 13.4 Å³; the perfect host's As -0.80 e and 30.9 Å³; the perfect host's Ga +0.78 e and 17.3 Å³; the perfect host's In +0.83 e and 22.9 Å³", "elastic_dipole_eV": {"r²SCAN": [9.4, 9.4, 5.1, 0.0, 0.0, 0.0], "HSE06": [9.7, 9.7, 5.3, 0.0, 0.0, 0.0]}, "relaxation_volume_Å3": {"r²SCAN": 20.1, "HSE06": 20.8}, "relaxation_volume_with_the_Fermi_level_at_the_conduction_band_Å3": {"r²SCAN": 50.9, "HSE06": 54.1}}, "saddle": {"charge": 2, "net_spin_μB": 5, "structure_in_r²SCAN": {"point_group_within_0.04_Å": "m", "in_words": "One Mn lies between the sites, with 3 As at 2.46 to 2.49 Å, 2 Ga at 2.64 Å and 1 In at 2.77 Å. The largest moments, in μB, are 4.12 on Mn, 0.12 on As, 0.12 on As and 0.11 on As.", "nearest_atoms_Å": ["Mn 0.00 0.00 0.00", "As 0.98 0.00 2.25", "As -1.17 -2.11 -0.61", "As -1.17 2.11 -0.61", "Ga 1.05 -2.27 0.85", "Ga 1.05 2.27 0.85", "In -1.27 0.00 -2.46"]}, "Bader_charges_and_volumes_in_r²SCAN": "Mn +0.86 e and 14.3 Å³", "elastic_dipole_eV": {"r²SCAN": [11.2, 10.2, 6.3, 0.0, 1.1, 0.0], "HSE06": [11.1, 11.0, 6.4, 0.0, 1.5, 0.0]}, "relaxation_volume_Å3": {"r²SCAN": 23.3, "HSE06": 24.0}, "relaxation_volume_with_the_Fermi_level_at_the_conduction_band_Å3": {"r²SCAN": 54.0, "HSE06": 57.3}}, "hop": {"largest_moves_between_its_ends": "Mn by (2.1, 0.0, -1.3) Å", "barrier_eV": {"r²SCAN": 0.73, "HSE06": 0.78, "PBEsol": 0.67}, "migration_dipole_eV": {"r²SCAN": [1.8, 0.8, 1.2, 0.0, 1.1, 0.0], "HSE06": [1.4, 1.2, 1.1, 0.0, 1.5, 0.0], "PBEsol": [2.2, 0.5, 1.3, 0.0, 0.6, 0.0]}, "migration_volume_Å3": {"r²SCAN": 3.1, "HSE06": 3.1, "PBEsol": 3.5}, "slopes_of_the_barrier": {"meV_per_%_of_biaxial_strain": {"(0 0 1)": {"r²SCAN": -15, "HSE06": -16, "PBEsol": -14}}, "meV_per_%_of_strain_under_uniaxial_stress": {"[1 0 0]": {"r²SCAN": -12, "HSE06": -9, "PBEsol": -16}, "[0 1 0]": {"r²SCAN": -2, "HSE06": -7, "PBEsol": 3}}}, "classical_rates_with_an_assumed_prefactor_of_1e13_per_s": {"at_400_°C": {"log10_of_hops_per_s": {"r²SCAN": 7.5, "HSE06": 7.1, "PBEsol": 8.0}, "factor_at_1_GPa_of_pressure": {"r²SCAN": 0.71, "HSE06": 0.71, "PBEsol": 0.68}, "range_of_the_methods_in_decades": 0.8}}}, "agreement_of_the_methods": "Each of the defect's volumes and slopes has 2 to 3 methods. Of the 7 that aren't close to zero, they agree on every sign, and their range is a median 6% of the largest size.", "series_in_r²SCAN": {"hydrostatic_pressure": {"volume_change_%": [-1.5, 0.0, 1.5], "pressure_GPa": [1.0, 0.0, -0.92], "lowest_form": {"mean_distance_from_Mn_to_its_4_nearest_As_Å": [2.524, 2.533, 2.542]}, "saddle": {"mean_distance_from_Mn_to_its_3_nearest_As_Å": [2.469, 2.482, 2.495]}, "barrier_eV": [0.753, 0.734, 0.716]}, "biaxial_strain_on_(0 0 1)": {"strain_%": [-2.0, -1.0, 0.0, 1.0, 2.0], "stress_GPa": [-2.09, -1.01, 0.0, 0.94, 1.8], "volume_change_per_unit_strain": 1.04, "lowest_form": {"mean_distance_from_Mn_to_its_4_nearest_As_Å": [2.521, 2.527, 2.533, 2.539, 2.545]}, "saddle": {"mean_distance_from_Mn_to_its_3_nearest_As_Å": [2.464, 2.472, 2.482, 2.491, 2.5]}, "barrier_eV": [0.761, 0.748, 0.734, 0.718, 0.701]}, "uniaxial_stress_along_[1 0 0]_unless_another_is_named": {"strain_%": [-1.0, 0.0, 1.0], "stress_GPa": [-0.98, 0.0, 0.93], "volume_change_per_unit_strain": 0.51, "lowest_form": {"mean_distance_from_Mn_to_its_4_nearest_As_Å": [2.53, 2.533, 2.536]}, "saddle": {"direction": ["[0 1 0]", null, "[1 0 0]"], "mean_distance_from_Mn_to_its_3_nearest_As_Å": [2.476, 2.482, 2.482]}, "barrier_eV": [0.736, 0.734, 0.72]}}, "run_times": ["r²SCAN relaxation and search for lower states of the perfect supercell, in the DFT code (256 atoms): 407 s on 32 vCPUs (AMD EPYC).", "r²SCAN relaxation and search for lower states, in the DFT code (257 atoms): 1,174 s on 32 vCPUs (Intel Xeon).", "r²SCAN relaxations and searches for lower states under strain of the perfect supercell, in the DFT code, 4 runs (256 atoms): 716 to 1,276 s each on 32 vCPUs (AMD EPYC).", "r²SCAN relaxations and searches for lower states under strain, in the DFT code (257 atoms): 4,971 s on 32 vCPUs (AMD EPYC).", "r²SCAN saddle search and search for lower states, in the DFT code (257 atoms): 7,684 s on 32 vCPUs (Intel Xeon).", "r²SCAN saddle searches and searches for lower states under strain, in the DFT code (257 atoms): 8,202 s on 32 vCPUs (Intel Xeon).", "HSE06 relaxation and search for lower states of the perfect supercell, in the DFT code (256 atoms): 104 s on one H200.", "HSE06 relaxation and search for lower states, in the DFT code (257 atoms): 109 s on one H100.", "HSE06 saddle search and search for lower states, in the DFT code (257 atoms): 123 s on one H100.", "PBEsol relaxation and search for lower states of the perfect supercell, in the DFT code (256 atoms): 207 s on 32 vCPUs (AMD EPYC).", "PBEsol relaxation and search for lower states, in the DFT code (257 atoms): 1,169 s on 32 vCPUs (Intel Xeon).", "PBEsol saddle search and search for lower states, in the DFT code (257 atoms): 1,857 s on 32 vCPUs (Intel Xeon)."]}